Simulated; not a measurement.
{"formula": "Nd10Au3As8O10", "space_group": "I4/m", "property": "Bader charges", "method": {"name": "r²SCAN, with Bader's analysis of the density", "program": "our DFT code", "known_error": "In our tests on ten compounds of lanthanides with 4f in the core, our DFT code's charge on the lanthanide was 0.03 to 0.08 e higher than VASP's, and no other element's differed by more."}, "notes": ["Sites are numbered by element in the order of the structure's list, and are given only where an element's atoms differ by 0.05 e or more.", "A Bader charge is not an oxidation state: in a salt it's usually smaller, and in an alloy it also counts how the atoms share the space.", "Our own script averages the atoms' charges, and gives any maximum of the density on a bond between two like atoms of a non-metal or metalloid to those atoms.", "Electrons between the atoms, as in an electride, count as an atom's unless the density has a maximum there.", "The values leave out spin–orbit coupling.", "The remaining notes are on the crystal's structure and ground state.", "Nd is calculated as trivalent, with its 4f electrons held in the core, so their moment and levels are left out. Its PAW file is pslibrary's, regenerated with an added f projector that was set by agreement with VASP.", "The ground state's values with spin–orbit coupling are our DFT code's without it, plus the changes that VASP finds in r²SCAN, since our DFT code can't add it with our PAW files that hold 4f electrons in the core."], "structure": {"cell": {"a": 9.225, "c": 14.69}, "sites": [["Nd", "4e", 0, 0, 0.3388], ["Nd", "16i", 0.099, 0.2945, 0.1751], ["Au", "2a", 0, 0, 0], ["Au", "4c", 0, 0.5, 0], ["As", "8h", 0.1284, 0.7523, 0], ["As", "8h", 0.2633, 0.4042, 0], ["O", "4d", 0, 0.5, 0.25], ["O", "16i", 0.1007, 0.803, 0.2549]], "relaxed_in": "r²SCAN", "starting_structure": "a calculated one from the Materials Project"}, "values": {"mean_charges_e": {"Nd": 2.06, "Au": -0.52, "As": -0.63, "O": -1.4}, "charges_of_unlike_sites_e": {"As1": -0.57, "As2": -0.69}, "mean_basin_volumes_Å3": {"Nd": 18.2, "Au": 25.7, "As": 26.7, "O": 15.2}}, "ground_state": {"method": "r²SCAN", "program": "our DFT code", "energy_above_hull_meV_per_atom": 0, "magnetic_order_without_4f_moments": "none"}, "run_times": {"this_property": ["Our DFT code, r²SCAN single point with Bader charges (31 atoms, 144 k-points): 22 s on 16 vCPUs (AMD EPYC)."]}}